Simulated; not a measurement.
{"material": "amorphous La₅₅Al₄₅ oxynitride with 27% N", "family": "amorphous high-κ oxides", "design": {"base": "Al", "second": "La", "second_percent": 55, "third": null, "third_percent": 0, "fourth": null, "fourth_percent": 0, "nitrogen": 27}, "nominal_atomic_percent": {"Al": 19.38, "La": 23.69, "N": 15.37, "O": 41.56}, "method": "The learned potential PET-MAD-S 1.6 cooled 6 melts of about 101 atoms (starting temperature 3400 to 3900 K) at 75 to 86 K/ps, with its pressure corrected to DFT's, to 45% of their starting temperature, and then to 300 K in a few ps. r²SCAN+rVV10 then relaxed each glass's atoms and volume at 0 K. Springs kept the hot anions from pairing. So fast a quench leaves more disorder than a real glass has, and the composition may really crystallise or unmix. VASP then calculated the cells in r²SCAN+rVV10 at one k-point, without spin. A cell counts as relaxed if no force is over 0.15 eV/Å. A learned potential proposes how the ions follow a strain or a field, and directions in which it slides are pinned. That can leave one cell's modulus a fifth too high. The moduli are Voigt's averages, an upper bound. Neighbours are counted within 1.32 times the cation's usual distance to its three nearest anions, and their means are over the cations. The mean bond length averages each kind of bond's median. The formation energy is from the elements' crystals and molecules, whose runs had their own cutoff and k-meshes, with no correction. The electrons' responses are plain r²SCAN's. The spectrum is of independent electrons on a finer mesh, with the empty bands raised by HSE06's shift. Tauc's line is fitted where α is 30,000 to 200,000 per cm, and no gap is given where it ends well below the cells' lowest transitions. The index is at 633 nm, from ε∞ in a finite field, with that spectrum's dispersion.", "check_against_measurements": {"summary": "Against measurements on dense films and bulk glasses of oxides and oxynitrides, this method's mean error, and its root-mean-square error in a change, were: density 1% low and 5% (45 cases); Young's modulus 18% low and 21% (29 cases); index 1% high and 3% (34 cases); dielectric constant κ 3% low and 37% (76 cases); Tauc gap 13% low and 23% (31 cases, and 1 with no value). Over amorphous materials of all sorts, they were 1% high and 2% for 50 bond lengths, and 1% high and 13% for 53 coordination numbers. No formation energy or thermal conductivity was compared.", "properties": {"density": {"bar": "met", "least_change_taken_as_resolved": "12%"}, "Young's modulus": {"bar": "missed, with an error in a change of 21% (23% among films), against a bar of 11% and 64% for predicting no change", "least_change_taken_as_resolved": "26%"}, "refractive index": {"bar": "missed, with an error in a change of 4.1% among films, against a bar of 3.5% and 19% for predicting no change", "least_change_taken_as_resolved": "7%"}, "dielectric constant κ": {"bar": "missed, with an error in a change of 37% (45% among films), against a bar of 15% and 90% for predicting no change", "least_change_taken_as_resolved": "57%"}, "Tauc gap": {"bar": "missed, with an error in a change of 23%, against a bar of 9% and 39% for predicting no change", "least_change_taken_as_resolved": "26%"}, "mean bond length": {"bar": "missed, with an error in a change of 2.7% among films, against a bar of 2% and 22% for predicting no change", "least_change_taken_as_resolved": "4%"}, "mean coordination number": {"bar": "missed, with an error in a change of 13% (15% among films), against a bar of 10% and 69% for predicting no change", "least_change_taken_as_resolved": "17%"}}}, "known_limit": "In the comparison with measurements, five of nine films with much La or Zr had a calculated κ of 1.6 to 1.8 times the measured one, though two of LaLuO₃ had a third too little. So a rise in κ that comes from adding either may not be real.", "density_g_per_cm3": {"mean": 5.146, "standard_error": 0.046, "cells": 6}, "youngs_modulus_gpa": {"mean": 93.076, "standard_error": 4.625, "cells": 6}, "refractive_index": {"mean": 2.09, "standard_error": 0.013, "cells": 4}, "static_dielectric_constant": {"mean": 20.163, "standard_error": 0.864, "cells": 4}, "tauc_gap_ev": {"mean": 3.737, "standard_error": 0.036, "cells": 4}, "mean_coordination": {"mean": 5.268, "standard_error": 0.074, "cells": 6}, "mean_bond_length_angstrom": {"mean": 2.263, "standard_error": 0.009, "cells": 6}, "formation_energy_ev_per_atom": {"mean": -2.905, "standard_error": 0.011, "cells": 6}, "reuss_lower_bound_on_youngs_modulus_gpa": 82.247, "neighbours": {"Al": {"N": {"number": 1.624, "median_distance_angstrom": 1.86}, "O": {"number": 2.393, "median_distance_angstrom": 1.792}}, "La": {"N": {"number": 1.431, "median_distance_angstrom": 2.518}, "O": {"number": 4.854, "median_distance_angstrom": 2.487}}, "N": {"Al": {"number": 2.043, "median_distance_angstrom": 1.86}, "La": {"number": 2.215, "median_distance_angstrom": 2.518}}, "O": {"Al": {"number": 1.111, "median_distance_angstrom": 1.792}, "La": {"number": 2.774, "median_distance_angstrom": 2.487}}}, "spectrum": {"note": "Near and below the gap it includes the defect states that so fast a quench leaves.", "photon_energy_ev": [2.7, 3.2, 3.7, 4.2, 4.7, 5.2, 5.7, 6.2, 6.7], "epsilon_2": [0.0, 0.0, 0.022, 0.248, 0.883, 1.678, 2.472, 2.917, 3.506]}, "notes_on_the_results": {"remarks": ["HSE06's highest filled and lowest empty levels at Γ, which may be a defect's, lie 3.39, 3.60, 3.59, 3.35 eV apart in the cells. It puts the six levels on each side of the gap 0.91 eV further apart, on average, than r²SCAN does.", "Tauc's line is fitted to the cells' mean r²SCAN spectrum of independent electrons, raised by that much, where α is 30,000 to 200,000 cm⁻¹. α first reaches 10,000 cm⁻¹ at 4.05 eV and 100,000 cm⁻¹ at 4.80 eV.", "The cells' own indices are 2.076, 2.088, 2.127, 2.067, and those cells' mean density is 5.175 g/cm³."]}, "run_times": ["melt and quench on the learned potential PET-MAD-S 1.6 (with VASP's single points, to correct its pressure), 6 runs (100 to 102 atoms): 6,630 to 7,653 s each on 4 vCPUs (AMD EPYC).", "r²SCAN+rVV10 relaxation in VASP, 6 runs (100 to 102 atoms): 442 to 1,111 s each on 16 vCPUs (AMD EPYC, Intel Xeon).", "r²SCAN response to a field in VASP, 4 runs (100 to 102 atoms): 1,927 to 4,717 s each on 16 vCPUs (AMD EPYC, Intel Xeon).", "r²SCAN+rVV10 force constants in VASP, 4 runs (100 to 102 atoms): 806 to 1,756 s each on 16 vCPUs (AMD EPYC, Intel Xeon).", "r²SCAN+rVV10 elastic constants in VASP, 6 runs (100 to 102 atoms): 2,062 to 4,326 s each on 16 vCPUs (AMD EPYC).", "HSE06 levels in VASP, 4 runs (100 to 102 atoms): 271 to 478 s each on 16 vCPUs (AMD EPYC, Intel Xeon).", "r²SCAN optical spectrum in VASP, 4 runs (100 to 102 atoms): 1,029 to 1,583 s each on 16 vCPUs (AMD EPYC, Intel Xeon)."]}